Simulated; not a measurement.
{"formula": "Ag5AsSe6", "space_group": "C2/m", "property": "orbital make-up of the electronic states", "method": {"name": "r²SCAN, with Löwdin's projections of the states", "program": "our DFT code", "known_error": "In our tests on 61 crystals, our DFT code and VASP agreed within 0.05 eV on a centre and 1 point on a share nine times in ten, but another choice of orbitals often changes a share by 10 to 60% of itself, and typically moves a centre by 0.1 eV, or by 0.3 for an early metal's d and 0.7 for a metal's p."}, "notes": ["Our DFT code projects the states on free atoms' orbitals, made orthogonal by Löwdin's method, and our own script averages over energy, so counts and shares are approximate.", "A shell's centre is the mean energy of the middle 80% of its filled states, over all its element's atoms, and its marks are the means around their 10% and 90% points. Its count includes its share of the bonds, so a formally empty shell has one too.", "Energies are from the Fermi level, and states are counted down to −12 eV, or −17 for As 4s, As 4p and Se 4p. A shell may have gaps between its marks, so its centre is a mean and needn't be a level. Weight in a distant band can pull a mark far out, and the centre too.", "Densities of states are of both spins, and are converged to about 5%, except beside narrow peaks and in dips. Those at the Fermi level are averaged over about 0.1 eV, so beside a steep edge they take in its tail.", "The rest of the states lies in shells that aren't named, such as most elements' outer s, or in no orbital, as between the atoms. Most metals' empty p shells aren't projected on, so their neighbours' counts and shares take in part of that weight.", "These states are calculated without spin–orbit coupling, which would split Se 4p."], "values": {"filled_shells": {"Ag 4d": {"electrons_per_atom": 9.7, "centre_eV": -4.12, "lower_mark_eV": -5.2, "upper_mark_eV": -2.6}, "As 4s": {"electrons_per_atom": 1.9, "centre_eV": -10.69, "lower_mark_eV": -14.6, "upper_mark_eV": -3.0}, "As 4p": {"electrons_per_atom": 2.8, "centre_eV": null, "lower_mark_eV": null, "upper_mark_eV": -1.7}, "Se 4p": {"electrons_per_atom": 4.6, "centre_eV": -3.07, "lower_mark_eV": -5.6, "upper_mark_eV": -0.6}}, "states_at_the_fermi_level_per_eV_per_atom": 0.52, "mean_states_per_eV_per_atom_in_ranges_from_the_fermi_level": {"−1.5 to 0 eV": 0.57, "−0.3 to 0 eV": 0.49, "0 to 0.3 eV": 0.53, "0 to 1.5 eV": 0.22}, "shares_at_the_fermi_level_percent": {"Se 4p": 71, "Ag 4d": 18, "As 4s": 4, "As 4p": 2, "the rest": 6}, "states_at_the_fermi_level_per_eV_per_atom_of_its_element": {"Ag 4d": 0.23, "As 4s": 0.22, "As 4p": 0.1, "Se 4p": 0.73}}, "structure": {"cell": {"a": 6.845, "b": 11.588, "c": 6.783, "beta": 110.73}, "sites": [["Ag", "2a", 0, 0, 0], ["Ag", "4g", 0, 0.3418, 0], ["Ag", "4h", 0, 0.1721, 0.5], ["As", "2d", 0, 0.5, 0.5], ["Se", "4i", 0.2382, 0, 0.7166], ["Se", "8j", 0.2256, 0.3377, 0.7593]], "relaxed_in": "r²SCAN", "starting_structure": "a calculated one from the Alexandria database"}, "ground_state": {"method": "r²SCAN", "program": "our DFT code", "energy_above_hull_meV_per_atom": 48, "magnetic_order": "none"}, "notes_on_the_results": {"notes": ["Part of As 4p lies far down, among the s bands, which pull its lower mark down to −11.7 eV, and can pull its centre too, which comes out at −4.70 eV, so neither is given as a value.", "Within 1.5 eV of the Fermi level the density of states, per eV and atom and averaged over about 0.1 eV, is highest (0.69) at the lower end of that range. Within 1.5 eV of the Fermi level it is lowest (0.000) at +1.35 eV."]}, "run_times": {"this_property": ["Our DFT code, r²SCAN single point with density of states (12 atoms, 294 k-points, 1,584-point k-mesh for the density of states): 1.7 min on 16 vCPUs (Intel Xeon)."]}}